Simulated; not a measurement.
{"formula": "Sr2RuPt3Ge4", "space_group": "P-4m2", "property": "plasma frequency and Fermi velocity", "method": {"name": "r²SCAN", "program": "The DFT code and BoltzTraP2 26.3.1", "known_error": "In our tests on 28 metals, its plasma frequencies missed the measured ones by 13% in the median and were mostly too high, most of all in the magnets Fe and FeSn, at 1.7 and 2.6 times the measured."}, "notes": ["BoltzTraP2 interpolated the bands from 276 irreducible k-points. The sums over the Fermi surface are at 300 K, without spin–orbit coupling. The plasma frequency is Drude's, unscreened. All electrons are taken to have one mean free path λ, which isn't calculated. Correlations that make electrons heavier are left out."], "structure": {"cell": {"a": 4.305, "c": 10.409}, "sites": [["Sr", "2g", 0, 0.5, 0.2521], ["Ru", "1a", 0, 0, 0], ["Pt", "1b", 0.5, 0.5, 0], ["Pt", "2g", 0, 0.5, 0.6271], ["Ge", "1c", 0.5, 0.5, 0.5], ["Ge", "1d", 0, 0, 0.5], ["Ge", "2g", 0, 0.5, 0.8754]], "relaxed_in": "r²SCAN", "starting_structure": "a calculated one from the Alexandria database"}, "values": {"plasma_frequency_eV": 3.91, "rms_fermi_velocity_1e5_m_per_s": 5.26, "resistivity_times_mean_free_path_1e-16_ohm_m2": 18.2, "lowest_plasma_frequency_eV": 2.66, "highest_plasma_frequency_eV": 4.41, "resistivity_times_mean_free_path_along_best_axis_1e-16_ohm_m2": 14.3, "resistivity_times_mean_free_path_along_worst_axis_1e-16_ohm_m2": 41.0}, "ground_state": {"method": "r²SCAN", "program": "dft", "energy_above_hull_meV_per_atom": 0, "magnetic_order": "none"}, "notes_on_the_results": {"notes": ["The plasma frequency is 4.41 eV in the ab plane and 2.66 along c, with a root mean square of 3.91. On their own k-mesh, these sums have 0.41 states per eV and atom at the Fermi level.", "The resistivity times λ is 14.3 × 10⁻¹⁶ Ω m² in the ab plane and 41.0 along c, with a harmonic mean of 18.2."]}, "run_times": {"this_property": ["r²SCAN single point with band energies (10 atoms, 256 k-points, bands at 50 k-points): 35 s on 4 vCPUs (AMD EPYC).", "r²SCAN single point with band energies, 4 runs (10 atoms, 256 k-points): from 17 s (bands at 115 k-points) to 43 s (bands at 320 k-points) on 16 vCPUs (AMD EPYC), summing to 1.9 min.", "BoltzTraP2, band interpolation and Boltzmann transport, 3 runs (10 atoms, 7 bands): from 5 s (50 irreducible k-points) to 6 s (276 irreducible k-points) on 4 vCPUs (Intel Xeon), summing to 16 s.", "Together these used 33 vCPU-minutes."]}}